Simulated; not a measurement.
{"material": "amorphous SiO₂/largely crystalline HfO₂ with an oxide layer of 75% Sr and 25% Ba", "family": "dipole layers between amorphous silica and largely crystalline hafnia", "design": {"dopant": "Ba", "codopant": "Sr", "share": 75}, "added_cations_1e14_per_cm2": {"Ba": 1.81, "Sr": 5.44}, "method": "Learned potentials made this structure. NEP89 quenched the two films, and PET-MAD relaxed them, and then, with every mass set to 25 u, melted the middle of the stack at 5000 K, held it at 3200 K for 4.5 ps, cooled it to 1400 K in 9 ps and then to 100 K, and relaxed it. r²SCAN at 500 eV (PAW, Γ point, dipole correction) then relaxed it for up to 12 steps, towards 0.12 eV/Å. Atoms tagged 0 stayed where the potentials put them, and those tagged 2 moved as one body. The undoped stacks' and crystalline oxides' values were calculated beforehand in the DFT code, with the same PAW files. A threshold shift is the vacuum step of a blank, which is the same stack with a layer of HfO₂, less this stack's.", "check_against_measurements": "This method missed its check: for six elements, differences between mean shifts were 0.32 V off, where 0.25 was allowed and predicting no change gives 0.44. That supports a large change's direction, and not its size. The other quantities are unchecked. No measured shift was compared for Ba. Measured with Sr alone, in other stacks: the most negative of five caps of unknown dose (Kirsch et al., Applied Physics Letters, 2008), whose shifts were 0.25 to 0.6 V in size (Sivasubramani et al., VLSI Symposium 2007).", "limits": "There is no silicon channel, gate metal or fixed charge, and the layer was put at the interface by hand. The potentials have no explicit long-range electrostatics. PET-MAD's energies favour large dipoles more than r²SCAN's do, so it probably exaggerates differences between layers. The slab's free faces can set its gap. The melt's height is fixed by an assumed volume for each oxide, which the added thickness mostly repeats.", "note": "This is one small glass. Its step scatters from glass to glass by 0.6 to 1.2 V, depending on the layer, so only the mean of many is a prediction. A state's shares are as the DFT code divides it among the atoms, and another division would give other shares.", "zero_of_the_shifts": "The blank only adds HfO₂ to HfO₂, which should shift nothing, yet its vacuum step lies 0.26 ± 0.05 V from that of the stack with no layer, for an unknown cause. So the zero of these shifts is unsure by about that much, and those from the blank were mostly more negative than the measured ones.", "threshold_shift_of_all_cells_V": {"mean": -1.08, "standard_error": 0.088, "cells": 127, "mean_from_the_stack_with_no_layer": -0.823}, "r2SCAN": {"vacuum_step_hafnia_less_silica_eV": -0.092, "slab_gap_eV": 3.735, "highest_filled_state_shares": {"O": 0.95, "Si": 0.0, "Hf": 0.04, "Sr": 0.0, "Ba": 0.01}, "lowest_empty_state_shares": {"O": 0.65, "Si": 0.32, "Hf": 0.01, "Sr": 0.01, "Ba": 0.01}, "threshold_shift_V": -1.598, "largest_force_left_eV_per_angstrom": 0.114, "dopants": {"Ba": {"effective_coordination_number": 5.67, "oxygen_bond_angstrom": 2.713, "share_of_its_oxygens_on_Si": 0.62, "share_of_its_oxygens_on_Hf": 0.54}, "Sr": {"effective_coordination_number": 5.65, "oxygen_bond_angstrom": 2.548, "share_of_its_oxygens_on_Si": 0.44, "share_of_its_oxygens_on_Hf": 0.69}}, "Si_O_Si_bridges": 42, "oxygens_on_one_Si": 11, "O_O_bonds": 0}, "structure_from_the_learned_potentials": {"cell_angstrom": [10.5, 10.5, 29.0], "elements": "O O O O O O O O O Si O O Si Si O Si Si Si O O O O O O O Si O O O O O Si O O O O O O O O O O Si Si Si O Si O O O Si O O O Si Si O O Si Si Si O Si O Si Si O O Si O Si Si O Hf O O O O O O O Hf Hf O O O Hf Hf O Hf O O O Hf Hf O Hf O O O Hf O O O O O O Hf O O O O Hf O O Hf O Hf Hf O O O O Hf O Hf O O O O O Hf O Hf Hf O Hf Hf O Hf O Hf O O O Sr O Sr Sr O Sr Ba Sr Ba Sr O O O O O", "tags": "1001000100101011101011011101100011011110001100100000001011101111101100002221211212211121211222111111121212112122211111221221121112222212212221221111111111111111", "positions_angstrom": [[5.14, 4.092, 13.118], [7.977, 2.748, 6.802], [0.426, 9.484, 7.384], [3.584, 2.063, 12.472], [2.584, 2.646, 5.674], [4.185, 0.449, 6.136], [9.515, 9.741, 5.198], [1.68, 5.61, 9.833], [2.039, 4.202, 7.701], [7.746, 1.691, 7.998], [9.581, 0.967, 14.515], [6.371, 1.012, 7.541], [2.126, 0.806, 9.365], [0.568, 9.525, 5.758], [7.331, 6.396, 14.88], [5.244, 4.882, 9.621], [1.675, 6.032, 11.392], [9.56, 9.828, 8.172], [5.66, 0.27, 10.14], [1.297, 8.131, 5.261], [8.679, 6.306, 9.884], [3.18, 10.149, 9.667], [8.597, 4.931, 5.561], [8.621, 8.126, 11.758], [7.522, 2.057, 9.587], [2.994, 1.604, 13.948], [0.085, 3.268, 6.173], [8.999, 5.496, 12.345], [5.574, 5.966, 10.765], [8.351, 9.051, 7.417], [9.152, 0.88, 8.002], [5.559, 10.349, 6.794], [2.605, 2.801, 14.99], [0.39, 7.066, 11.442], [2.138, 6.81, 7.436], [10.314, 10.028, 12.38], [9.684, 9.486, 9.752], [6.252, 1.982, 11.996], [1.442, 4.847, 12.416], [9.245, 4.48, 8.145], [2.243, 1.184, 7.827], [7.773, 6.522, 7.512], [9.263, 6.66, 11.328], [4.733, 7.087, 11.558], [9.147, 3.828, 6.636], [1.614, 5.299, 5.378], [4.903, 3.003, 12.03], [8.038, 7.598, 5.175], [1.598, 0.23, 5.425], [6.657, 4.666, 8.771], [1.607, 3.85, 6.182], [4.051, 5.562, 8.694], [10.165, 6.702, 6.541], [6.602, 9.758, 5.654], [6.855, 1.131, 10.752], [1.216, 6.734, 6.101], [1.136, 1.434, 10.332], [6.192, 8.867, 14.879], [4.723, 9.602, 9.568], [2.69, 1.112, 6.258], [6.035, 7.302, 14.533], [3.138, 6.724, 11.773], [9.197, 9.584, 11.313], [4.807, 8.378, 10.58], [0.176, 10.403, 13.96], [8.066, 5.465, 8.692], [4.765, 3.522, 10.432], [7.997, 0.196, 11.435], [8.619, 6.443, 6.139], [5.19, 9.317, 8.026], [2.451, 5.576, 8.449], [8.099, 9.102, 5.805], [5.598, 4.028, 22.008], [4.129, 7.529, 23.395], [2.833, 2.282, 23.77], [4.069, 3.995, 17.244], [5.275, 9.278, 23.821], [6.77, 5.641, 20.249], [1.516, 6.22, 15.258], [8.128, 4.03, 21.818], [4.769, 6.576, 15.361], [6.715, 5.778, 22.298], [1.464, 2.281, 22.295], [6.591, 2.397, 19.99], [4.44, 6.445, 19.434], [9.445, 5.336, 19.832], [1.465, 9.28, 22.293], [2.7, 7.63, 19.454], [0.026, 2.278, 23.822], [6.008, 0.683, 18.976], [8.246, 7.577, 18.797], [2.834, 9.283, 23.768], [2.832, 5.784, 23.769], [4.128, 0.528, 23.398], [7.858, 4.075, 19.42], [8.812, 3.714, 17.689], [0.48, 3.971, 19.689], [9.428, 2.675, 19.994], [9.255, 4.005, 14.991], [5.768, 7.723, 17.576], [8.227, 5.056, 16.253], [2.878, 7.53, 21.81], [1.657, 2.344, 20.152], [5.273, 5.778, 23.82], [4.205, 0.91, 14.809], [8.083, 5.781, 23.774], [6.611, 4.984, 17.712], [3.924, 2.05, 16.741], [0.348, 4.031, 22.008], [9.521, 9.266, 20.389], [0.349, 7.531, 22.008], [0.027, 9.28, 23.821], [9.379, 7.53, 23.4], [2.368, 0.929, 17.139], [0.286, 0.47, 18.526], [6.352, 7.518, 19.41], [1.674, 9.249, 20.273], [2.275, 0.441, 19.173], [4.127, 4.028, 23.398], [8.129, 0.53, 21.816], [4.099, 1.568, 18.946], [8.085, 2.282, 23.775], [8.13, 7.529, 21.816], [1.031, 6.046, 17.086], [1.503, 5.801, 20.184], [6.716, 2.28, 22.3], [5.697, 1.046, 16.989], [1.087, 4.176, 17.809], [9.589, 6.461, 16.559], [2.878, 0.53, 21.812], [5.6, 0.53, 22.008], [9.381, 0.528, 23.399], [0.35, 0.53, 22.004], [1.464, 5.782, 22.294], [4.814, 5.943, 17.309], [5.275, 2.279, 23.825], [6.716, 9.28, 22.298], [9.313, 0.622, 19.849], [5.602, 7.529, 22.007], [9.378, 4.029, 23.402], [8.084, 9.282, 23.773], [9.812, 7.389, 19.976], [2.876, 4.03, 21.814], [0.026, 5.78, 23.823], [5.417, 7.292, 12.984], [10.034, 6.824, 14.135], [1.68, 0.63, 13.799], [3.224, 5.033, 14.112], [0.085, 2.334, 16.438], [7.961, 0.384, 18.437], [4.233, 3.856, 19.843], [9.973, 3.165, 12.59], [6.681, 0.632, 14.642], [3.518, 9.019, 16.021], [9.361, 9.025, 17.13], [0.226, 9.115, 14.921], [2.883, 6.794, 17.526], [6.242, 9.424, 20.093], [0.643, 7.634, 18.444], [3.485, 9.31, 18.624]]}, "structure_after_r2SCAN": {"cell_angstrom": [10.5, 10.5, 29.0], "elements": "O O O O O O O O O Si O O Si Si O Si Si Si O O O O O O O Si O O O O O Si O O O O O O O O O O Si Si Si O Si O O O Si O O O Si Si O O Si Si Si O Si O Si Si O O Si O Si Si O Hf O O O O O O O Hf Hf O O O Hf Hf O Hf O O O Hf Hf O Hf O O O Hf O O O O O O Hf O O O O Hf O O Hf O Hf Hf O O O O Hf O Hf O O O O O Hf O Hf Hf O Hf Hf O Hf O Hf O O O Sr O Sr Sr O Sr Ba Sr Ba Sr O O O O O", "tags": "1001000100101011101011011101100011011110001100100000001011101111101100002221211212211121211222111111121212112122211111221221121112222212212221221111111111111111", "positions_angstrom": [[5.158, 4.164, 13.065], [7.977, 2.748, 6.802], [0.426, 9.484, 7.384], [3.61, 2.141, 12.355], [2.584, 2.646, 5.674], [4.185, 0.449, 6.136], [9.515, 9.741, 5.198], [1.696, 5.615, 9.838], [2.039, 4.202, 7.701], [7.746, 1.691, 7.998], [9.768, 1.201, 14.418], [6.371, 1.012, 7.541], [2.179, 0.932, 9.396], [0.568, 9.525, 5.758], [7.399, 6.694, 14.782], [5.251, 4.907, 9.608], [1.699, 6.098, 11.384], [9.56, 9.828, 8.172], [5.877, 0.167, 10.17], [1.297, 8.131, 5.261], [8.701, 6.364, 9.839], [3.329, 10.386, 9.731], [8.597, 4.931, 5.561], [8.666, 8.234, 11.713], [7.529, 2.113, 9.564], [3.057, 1.794, 13.87], [0.085, 3.268, 6.173], [9.015, 5.624, 12.314], [5.59, 5.991, 10.741], [8.351, 9.051, 7.417], [9.152, 0.88, 8.002], [5.559, 10.349, 6.794], [2.571, 3.013, 14.82], [0.422, 7.146, 11.368], [2.138, 6.81, 7.436], [10.443, 10.064, 12.375], [9.744, 9.531, 9.748], [6.28, 2.041, 11.967], [1.471, 4.953, 12.443], [9.245, 4.48, 8.145], [2.243, 1.184, 7.827], [7.773, 6.522, 7.512], [9.287, 6.759, 11.278], [4.755, 7.137, 11.505], [9.147, 3.828, 6.636], [1.614, 5.299, 5.378], [4.93, 3.069, 11.982], [8.038, 7.598, 5.175], [1.598, 0.23, 5.425], [6.657, 4.666, 8.771], [1.607, 3.85, 6.182], [4.051, 5.562, 8.694], [10.165, 6.702, 6.541], [6.602, 9.758, 5.654], [6.949, 1.182, 10.768], [1.216, 6.734, 6.101], [1.152, 1.555, 10.324], [6.255, 9.168, 14.658], [4.786, 9.66, 9.57], [2.69, 1.112, 6.258], [6.106, 7.59, 14.409], [3.168, 6.776, 11.759], [9.298, 9.683, 11.317], [4.737, 8.365, 10.467], [0.318, 10.568, 13.922], [8.066, 5.465, 8.692], [4.786, 3.54, 10.383], [8.167, 0.363, 11.465], [8.619, 6.443, 6.139], [5.19, 9.317, 8.026], [2.451, 5.576, 8.449], [8.099, 9.102, 5.805], [5.791, 4.485, 21.883], [4.321, 7.986, 23.27], [3.026, 2.739, 23.645], [4.186, 4.384, 16.964], [5.468, 9.735, 23.696], [6.943, 6.106, 20.127], [1.6, 6.539, 15.153], [8.32, 4.487, 21.693], [4.823, 6.933, 15.245], [6.908, 6.235, 22.174], [1.657, 2.739, 22.17], [6.754, 2.828, 19.881], [4.584, 6.861, 19.295], [9.619, 5.775, 19.681], [1.658, 9.737, 22.168], [2.837, 8.059, 19.327], [0.219, 2.735, 23.697], [6.196, 1.117, 18.849], [8.382, 8.032, 18.696], [3.026, 9.74, 23.643], [3.024, 6.242, 23.644], [4.321, 0.986, 23.273], [8.02, 4.511, 19.339], [8.919, 4.071, 17.61], [0.658, 4.412, 19.588], [9.616, 3.12, 19.917], [9.299, 4.272, 14.924], [5.91, 8.107, 17.419], [8.308, 5.369, 16.176], [3.071, 7.987, 21.686], [1.862, 2.793, 20.016], [5.466, 6.235, 23.696], [4.33, 1.239, 14.739], [8.275, 6.238, 23.65], [6.702, 5.353, 17.635], [4.084, 2.402, 16.615], [0.541, 4.488, 21.884], [9.697, 9.722, 20.287], [0.542, 7.988, 21.883], [0.219, 9.737, 23.696], [9.572, 7.987, 23.276], [2.513, 1.311, 17.022], [0.453, 0.918, 18.426], [6.479, 7.953, 19.267], [1.844, 9.691, 20.145], [2.441, 0.867, 19.048], [4.32, 4.485, 23.274], [8.321, 0.987, 21.691], [4.275, 1.998, 18.776], [8.277, 2.739, 23.651], [8.322, 7.986, 21.692], [1.121, 6.452, 16.985], [1.683, 6.245, 20.056], [6.908, 2.738, 22.176], [5.889, 1.456, 16.856], [1.209, 4.587, 17.688], [9.666, 6.776, 16.468], [3.071, 0.988, 21.687], [5.793, 0.988, 21.884], [9.574, 0.986, 23.274], [0.542, 0.987, 21.88], [1.656, 6.239, 22.17], [4.925, 6.337, 17.195], [5.468, 2.736, 23.7], [6.909, 9.737, 22.173], [9.483, 1.076, 19.745], [5.795, 7.986, 21.882], [9.571, 4.486, 23.277], [8.277, 9.74, 23.648], [9.941, 7.839, 19.875], [3.068, 4.488, 21.689], [0.218, 6.238, 23.698], [5.508, 7.446, 12.864], [10.08, 7.073, 14.055], [1.859, 0.68, 13.751], [3.304, 5.241, 14.13], [0.218, 2.692, 16.376], [8.138, 0.83, 18.324], [4.414, 4.277, 19.721], [10.009, 3.327, 12.597], [6.786, 0.917, 14.566], [3.569, 9.35, 15.877], [9.491, 9.441, 17.047], [0.324, 9.32, 14.926], [2.993, 7.181, 17.413], [6.394, 9.865, 19.949], [0.76, 8.073, 18.322], [3.635, 9.716, 18.463]]}, "run_times": ["melt and quench of 2 cells with the learned potential PET-MAD, 64 runs (160 atoms): 2,636 to 7,212 s each on 4 vCPUs (AMD EPYC, Intel Xeon).", "r²SCAN relaxation, 127 runs (160 atoms): 93 to 1,221 s each on 16 vCPUs (AMD EPYC, Intel Xeon).", "HSE06 single point, 4 runs (160 atoms): 686 to 1,504 s each on 16 vCPUs (AMD EPYC, Intel Xeon)."]}